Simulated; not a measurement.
{"formula": "CoPd8Zn2", "space_group": "C2/m", "property": "plasma frequency and Fermi velocity", "method": {"name": "r²SCAN", "program": "The DFT code and BoltzTraP2 26.3.1", "known_error": "In our tests on 28 metals, its plasma frequencies missed the measured ones by 13% in the median and were mostly too high, most of all in the magnets Fe and FeSn, at 1.7 and 2.6 times the measured."}, "notes": ["The sums over the Fermi surface are at 300 K, without spin–orbit coupling. The plasma frequency is Drude's, unscreened. All electrons are taken to have one mean free path λ, which isn't calculated. Correlations that make electrons heavier are left out.", "These are the figures of the magnetic order that is given, and can change much with that order.", "The remaining notes are on the crystal's structure and ground state.", "r²SCAN puts the magnetic metals Cr, Fe and Co too low in energy beside many of their compounds, so one that has been made can seem unstable, most of all where that element is among its competing phases.", "r²SCAN can give a metal moments that are too large, or that the real one lacks, and can choose the wrong order."], "caution": "Some of these results are doubtful; see the notes after them.", "values": {"plasma_frequency_eV": 3.88, "rms_fermi_velocity_1e5_m_per_s": 3.79, "resistivity_times_mean_free_path_1e-16_ohm_m2": 15.8, "lowest_plasma_frequency_eV": 3.6, "highest_plasma_frequency_eV": 4.37, "resistivity_times_mean_free_path_along_best_axis_1e-16_ohm_m2": 14.7, "resistivity_times_mean_free_path_along_worst_axis_1e-16_ohm_m2": 18.1, "spin_polarisation_of_current_percent": 32}, "structure": {"cell": {"a": 13.638, "b": 3.988, "c": 6.079, "beta": 106.69}, "sites": [["Co", "2a", 0, 0, 0], ["Pd", "4i", 0.098, 0, 0.457], ["Pd", "4i", 0.1774, 0, 0.9205], ["Pd", "4i", 0.3549, 0, 0.8006], ["Pd", "4i", 0.4571, 0, 0.2672], ["Zn", "4i", 0.2776, 0, 0.3521]], "relaxed_in": "r²SCAN", "starting_structure": "a calculated one from the Alexandria database"}, "ground_state": {"method": "r²SCAN", "program": "dft", "energy_above_hull_meV_per_atom": 32, "magnetic_order": "ferromagnetic"}, "notes_on_the_results": {"notes": ["The plasma frequency is 4.37 eV at 19° from the normal to the ab plane, 3.61 along b and 3.60 at 19° from a, with a root mean square of 3.88.", "The resistivity times λ is 14.7 × 10⁻¹⁶ Ω m² at 14° from the normal to the ab plane, 15.0 along b and 18.1 at 14° from a, with a harmonic mean of 15.8.", "The mean plasma frequency is 3.15 eV for the majority spin and 2.26 eV for the minority spin, which add in squares. In these sums the two spins have 0.12 and 0.46 states per eV and atom, with root-mean-square velocities of 6.77 and 2.48 × 10⁵ m/s. With one relaxation time, the current's spin polarisation is 32%, in favour of the majority spin.", "A check of the slopes at some points suggests that the interpolation makes the plasma frequency about 4% too low."]}, "run_times": {"this_property": ["r²SCAN single point with band energies, 34 runs (11 atoms, 640 k-points, spin-polarised): from 25 s (bands at 128 k-points) to 1.7 min (bands at 320 k-points) on 16 vCPUs, summing to 31 min.", "BoltzTraP2, band interpolation and Boltzmann transport, 4 runs (11 atoms): from 10 s (15 bands, 128 irreducible k-points) to 59 s (16 bands, 2,831 irreducible k-points) on 4 vCPUs (AMD EPYC), summing to 1.8 min.", "BoltzTraP2, band interpolation and Boltzmann transport (11 atoms, 16 bands, 7,352 irreducible k-points): 2.5 min on 32 vCPUs (Intel Xeon).", "Together these used 9.8 vCPU-hours."]}}